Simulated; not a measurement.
{"formula": "C13H14ClN3O2", "space_group": "P2_1", "property": "spin–orbit splittings at the band edges", "method": {"name": "r²SCAN with spin–orbit coupling", "program": "dft", "known_error": "In our tests on 11 semiconductors with no atom heavier than tellurium, r²SCAN's split-off energies were typically 5% under the measured ones (in Carrier and Wei, arXiv:cond-mat/0403409), while its gaps are usually too narrow, and its spin splittings have had only one test against measurement (Sakano et al., arXiv:1205.3005)."}, "notes": ["The bands, and so the gap, were made self-consistent with spin–orbit coupling, with no atom moved.", "Coordinates of k are in the reciprocal axes of the conventional cell.", "The remaining notes are on the crystal's structure and ground state.", "In a crystal of molecules, the gap in r²SCAN+rVV10 was typically 35 to 45% narrower than by G₀W₀ in our tests."], "values": {"r²SCAN_gap_without_the_coupling_eV": 3.56, "r²SCAN_gap_with_the_coupling_eV": 3.55, "valence_top_at": "zone-boundary point k = (0.5, 0, 0)", "conduction_bottom_at": "near k = (0.27, 0, 0.1)", "valence_spin_splitting_meV": 0, "valence_spin_splitting_coefficient_α_eV_Å": "under 0.05", "conduction_spin_splitting_meV": 1}, "structure": {"cell": {"a": 4.733, "b": 13.497, "c": 10.052, "beta": 98.21}, "sites": [["C", "2a", 0.0089, 0, 0.3859], ["C", "2a", 0.0213, 0.7499, 0.8958], ["C", "2a", 0.0359, 0.8531, 0.8322], ["C", "2a", 0.0547, 0.8305, 0.127], ["C", "2a", 0.0929, 0.3401, 0.7471], ["C", "2a", 0.0805, 0.9022, 0.3589], ["C", "2a", 0.0982, 0.2583, 0.9745], ["C", "2a", 0.0908, 0.932, 0.0604], ["C", "2a", 0.1688, 0.0544, 0.4885], ["C", "2a", 0.2136, 0.9232, 0.9289], ["C", "2a", 0.3197, 0.8605, 0.4346], ["C", "2a", 0.4051, 0.0094, 0.5614], ["C", "2a", 0.4849, 0.9132, 0.5355], ["H", "2a", 0.1181, 0.4685, 0.9583], ["H", "2a", 0.1099, 0.1983, 0.17], ["H", "2a", 0.1117, 0.1296, 0.5119], ["H", "2a", 0.1241, 0.8466, 0.7378], ["H", "2a", 0.1806, 0.3827, 0.1921], ["H", "2a", 0.2383, 0.7201, 0.9189], ["H", "2a", 0.242, 0.2073, 0.7574], ["H", "2a", 0.2271, 0.9788, 0.1317], ["H", "2a", 0.2235, 0.9966, 0.8837], ["H", "2a", 0.2686, 0.7985, 0.1565], ["H", "2a", 0.3015, 0.3755, 0.7766], ["H", "2a", 0.3778, 0.785, 0.4141], ["H", "2a", 0.3275, 0.3802, 0.4078], ["H", "2a", 0.4332, 0.8955, 0.949], ["O", "2a", 0.1287, 0.246, 0.6878], ["O", "2a", 0.3076, 0.211, 0.9528], ["N", "2a", 0.2321, 0.5397, 0.6959], ["N", "2a", 0.3182, 0.6225, 0.6722], ["N", "2a", 0.425, 0.6971, 0.6641], ["Cl", "2a", 0.3851, 0.5763, 0.3131]], "relaxed_in": "r²SCAN+rVV10", "starting_structure": "a measured one from the Crystallography Open Database"}, "ground_state": {"method": "r²SCAN+rVV10", "program": "dft", "energy_above_hull_meV_per_atom": 301, "magnetic_order": "none"}, "notes_on_the_results": {"notes": ["Without the coupling, neither edge is a threefold level that lies clear of the other bands, so no split-off energy is given.", "Spins at the valence edge: the band's two branches lie within 1 meV of each other. Near the zone-boundary point k = (0.5, 0, 0) they have no splitting that is linear in k, or one with a coefficient under 0.05 eV Å.", "Spins at the conduction edge: the band's two branches lie 1.3 meV apart. The edge is a valley away from the k-points at which time reversal makes them meet, so it has no linear coefficient.", "The remaining notes are on the crystal's structure and ground state.", "Its volume ends 8% smaller than in the measured structure from which it began. The calculation leaves out thermal and zero-point expansion."]}, "run_times": {"this_property": ["r²SCAN single point, 2 runs (66 atoms): 10 s (20 k-points) and 30 s (64 k-points) on 16 vCPUs.", "r²SCAN single point with band energies, 3 runs (66 atoms, 20 k-points): from 15 s (bands at 20 k-points) to 26 s (bands at 58 k-points) on 16 vCPUs (AMD EPYC), summing to 59 s.", "r²SCAN+SOC single point with band energies (66 atoms, 20 k-points, with a search for the band edges over many further k-points): 2.4 min on 16 vCPUs (AMD EPYC).", "Together these used 65 vCPU-minutes."]}}